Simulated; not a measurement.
{"formula": "Li6Pu2O7", "space_group": "P-1", "property": "effective masses", "method": {"name": "r²SCAN without spin–orbit coupling or phonons, as the bare bands' conductivity masses, averaged over each edge's carriers at 300 K", "program": "The DFT code and BoltzTraP2 26.3.1"}, "notes": ["A carrier's mass is the harmonic mean over directions.", "The distance to the next band is the least at one k-point, among the states within 0.1 eV of the edge.", "The moments are held in their order, which a real crystal may have lost at 300 K. Another order, even of nearly the same energy, can halve or double a heavy mass.", "Values are capped at 50 mₑ. A heavier mass is only rough, and the interpolation's noise can make it far too light.", "In reality an actinide's 5f bands are much changed by spin–orbit coupling and by correlation, which are left out, so the figures for any edge that is made of them are only a rough guide.", "The remaining notes are on the crystal's structure and ground state.", "A partly filled 5f shell has several states in r²SCAN, and a calculation can end in one that is up to 0.1 eV per atom above the lowest, with another gap and another ranking of the magnetic orders.", "r²SCAN puts the filled 5f levels of plutonium too high and the empty ones too low, so the real gap may be much wider than r²SCAN's, as it was by 1.5 to 2 eV in our tests of three dioxides.", "r²SCAN can choose the wrong magnetic order, or give one to a crystal that really has none."], "caution": "Some of these results are doubtful; see the notes after them.", "values": {"electron_mass_mₑ": "over 50", "electron_masses_by_direction_mₑ": {"at 4° from the normal to the ab plane": 45, "at 3° from b": "over 50", "normal to the bc plane": "over 50"}, "electron_density_of_states_mass_mₑ": 21, "effective_density_of_conduction_states_at_300_K_per_cm3": 2.5e+21, "distance_to_the_next_conduction_band_of_its_spin_eV": 0.25, "hole_mass_mₑ": 8.6, "hole_masses_by_direction_mₑ": {"at 2° from b": 3.0, "at 3° from the normal to the ab plane": "over 50", "normal to the bc plane": "over 50"}, "hole_density_of_states_mass_mₑ": 9.4, "effective_density_of_valence_states_at_300_K_per_cm3": 7.2e+20, "distance_to_the_next_valence_band_of_its_spin_eV": 0.06}, "structure": {"cell": {"a": 5.905, "b": 5.649, "c": 5.974, "alpha": 66.88, "beta": 86.46, "gamma": 85.48}, "sites": [["Li", "2i", 0.1714, 0.2116, 0.1602], ["Li", "2i", 0.1279, 0.4129, 0.6655], ["Li", "2i", 0.5286, 0.7674, 0.5724], ["Pu", "2i", 0.3321, 0.7454, 0.0585], ["O", "1a", 0, 0, 0], ["O", "2i", 0.1802, 0.4308, 0.3422], ["O", "2i", 0.34, 0.5032, 0.8378], ["O", "2i", 0.4515, -0.008, 0.2481]], "relaxed_in": "r²SCAN", "starting_structure": "a calculated one from the Open Quantum Materials Database"}, "ground_state": {"method": "r²SCAN", "program": "dft", "energy_above_hull_meV_per_atom": 44, "magnetic_order": "antiferromagnetic"}, "notes_on_the_results": {"notes": ["Electrons: 44.6 mₑ at 4° from the normal to the ab plane, 52 at 3° from b and 1400 normal to the bc plane, with a harmonic mean of 71. Their density-of-states mass, with all bands and valleys, is 21.5 mₑ. At the edge's own wavevector, the next band of its spin lies 0.38 eV higher. Among the states within 0.1 eV of the edge, that vertical distance falls to about 0.25 eV.", "Holes: 3.01 mₑ at 2° from b, 65 at 3° from the normal to the ab plane and 6100 normal to the bc plane, with a harmonic mean of 8.63. Their density-of-states mass, with all bands and valleys, is 9.40 mₑ. At the edge's own wavevector, the next band of its spin lies 0.11 eV lower. Among the states within 0.1 eV of the edge, that vertical distance falls to about 0.06 eV.", "The gap of these bands, 1.05 eV, is well under HSE06's, 2.99, so their edges may be other states than the real ones, or have other shapes.", "The magnetic cell is twice as large as the crystal's primitive cell. That folds the bands, so the next band can be the same one, brought from another wavevector.", "The remaining notes are on the crystal's structure and ground state.", "The crystal's relaxation moved far from the starting structure.", "The ground state's moments on plutonium are the spins alone, without the orbital moments that spin–orbit coupling brings. The real moments on plutonium, and their order, may be quite different, or they may vanish."], "on_the_method": {"known_error": "We have no test on magnets or on bands as narrow as its electrons' and holes', whose masses depend strongly on the functional, and whose real carriers often hop as small polarons."}}, "run_times": {"this_property": ["r²SCAN single point with band energies, 5 runs (30 atoms, 120 k-points, spin-polarised): from 1.9 min (bands at 1 k-point) to 4.3 min (bands at 320 k-points) on 16 vCPUs (Intel Xeon), summing to 16 min.", "BoltzTraP2, band interpolation and Boltzmann transport (30 atoms, 16 bands, 255 irreducible k-points): 6 s on 4 vCPUs (Intel Xeon).", "Together these used 4.2 vCPU-hours."]}}